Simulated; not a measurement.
{"formula": "SmCu2Ge2", "space_group": "I4/mmm", "property": "plasma frequency and Fermi velocity", "method": {"name": "r²SCAN", "program": "Our DFT code and BoltzTraP2 26.3.1", "known_error": "In our tests on 28 metals, its plasma frequencies missed the measured ones by 13% in the median and were mostly too high, most of all in the magnets Fe and FeSn, at 1.7 and 2.6 times the measured."}, "notes": ["BoltzTraP2 interpolated the bands from 525 irreducible k-points. The sums over the Fermi surface are at 300 K, without spin–orbit coupling. The plasma frequency is Drude's, unscreened. All electrons are taken to have one mean free path λ, which isn't calculated. Correlations that make electrons heavier are left out.", "The remaining notes are on the crystal's structure and ground state.", "Sm is calculated as trivalent, with its 4f electrons held in the core, so their moment and levels are left out. Its PAW file is pslibrary's, regenerated with an added f projector that was set by agreement with VASP."], "caution": "The crystal's structure or ground state is in some doubt; see the notes after the results.", "structure": {"cell": {"a": 4.091, "c": 10.205}, "sites": [["Sm", "2a", 0, 0, 0], ["Cu", "4d", 0, 0.5, 0.25], ["Ge", "4e", 0, 0, 0.3782]], "relaxed_in": "r²SCAN", "starting_structure": "a calculated one from the Materials Project"}, "values": {"plasma_frequency_eV": 5.08, "rms_fermi_velocity_1e5_m_per_s": 8.47, "resistivity_times_mean_free_path_1e-16_ohm_m2": 16.6, "lowest_plasma_frequency_eV": 5.06, "highest_plasma_frequency_eV": 5.1, "resistivity_times_mean_free_path_along_best_axis_1e-16_ohm_m2": 15.0, "resistivity_times_mean_free_path_along_worst_axis_1e-16_ohm_m2": 17.5}, "ground_state": {"method": "r²SCAN", "program": "our DFT code", "energy_above_hull_meV_per_atom": 0, "magnetic_order_without_4f_moments": "none"}, "notes_on_the_results": {"notes": ["The plasma frequency is 5.06 eV in the ab plane and 5.10 along c, with a root mean square of 5.08. On their own k-mesh, these sums have 0.23 states per eV and atom at the Fermi level.", "The resistivity times λ is 17.5 × 10⁻¹⁶ Ω m² in the ab plane and 15.0 along c, with a harmonic mean of 16.6.", "The remaining notes are on the crystal's structure and ground state.", "Learned potentials relaxed some other structures of this formula and put them higher, and DFT didn't calculate them, so one may still be lower."]}, "run_times": {"this_property": ["Our DFT code, r²SCAN single point with band energies, 4 runs (5 atoms, 512 k-points): from 11 s (bands at 89 k-points) to 16 s (bands at 264 k-points) on 4 vCPUs (AMD EPYC), summing to 53 s.", "Our DFT code, r²SCAN single point with band energies (5 atoms, 512 k-points, bands at 525 k-points): 9 s on 16 vCPUs (AMD EPYC).", "BoltzTraP2, band interpolation and Boltzmann transport, 3 runs (5 atoms, 3 bands): from 8 s (89 irreducible k-points) to 11 s (525 irreducible k-points) on 4 vCPUs (AMD EPYC), summing to 27 s.", "Together these used 7.7 vCPU-minutes."]}}